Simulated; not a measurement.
{"material": "amorphous Lu₂Si₂O₇ on GaN", "family": "amorphous insulators on GaN and silicon carbide", "design": {"channel": "GaN", "host": "Si", "guest": "Lu", "share": 0.5, "nitrogen": 0}, "what": "one periodic stack of amorphous Lu₂Si₂O₇ and GaN(0001), with two interfaces", "formula": "Ga120Lu20H18N120O79Si20", "method": "Quenched from the melt with the learned potential PET-MAD, and partly relaxed in r²SCAN with the channel's inner planes held. The barriers use this stack's line-up, HSE06 edges for the channel, and dielectric-dependent PBE0 edges for the vibrating glass. The channel is two mirrored halves, whose backs are capped with hydrogen and face each other across a gap.", "check_against_measurements": {"summary": "Barriers for holes were compared with 18 photoemission values from three groups, mostly of simple oxides on GaN. A change of insulator within one group's values was 0.63 eV off, against 1.03 eV for predicting no change, but among the metal oxides alone it was hardly better than predicting no change. Barriers for electrons failed the same check (1.6 eV off, no better than no change), and oxynitrides, the interface's own dipole and the other properties are unchecked.", "properties": {"barrier for holes": {"bar": "missed, with an error in a change of 0.63 eV, where 0.5 was allowed and predicting no change gives 1.03", "least_change_taken_as_resolved": "0.65 eV"}}, "failed": {"barrier for electrons": "an error in a change of 1.63 eV, against a bar of 0.50 and 1.60 for predicting no change"}}, "known_limit": "Against 12 measured cases on GaN and SiC, ten of this method's conduction edges were within about 0.8 eV, as often high as low. MgO's was about 3 eV too low, and that of an oxide of Al and Ti 1.5 eV too high. So a change in the barrier for electrons between insulators was no better than predicting none.", "caveats": ["By our own rule, a cell is partly crystallised if its cations' strongest Bragg peak is over half a perfect crystal's. Glassy ones have 0.15 to 0.4 of it, and some lie between.", "The hybrid's gaps of these glasses can miss those of real films by about 2 eV either way. Silica's is 9.9 eV against a measured 8.9 (Afanas'ev and Stesmans, 2000), and MgO's barriers on GaN are 2.3 eV for holes and 0.1 for electrons, against a measured 1.2 and 2.8 (Supardan and colleagues, 2019)."], "against_photoemission": "This very pair wasn't compared. In the check's SiO₂ on GaN, the barrier for holes is within 0.1 eV of the median of 2 series of measurements (whose values span 1.2 eV). This design may miss by another amount.", "quench_ps": 13.8, "partly_crystallised": false, "strongest_bragg_peak_of_the_cations": 0.265, "barriers_ev": {"electrons": 3.196, "holes": 1.072}, "r2scan_gap_at_one_k_point_ev": 1.886, "largest_force_left_ev_angstrom": 0.051, "structure_from_learned_potential": {"lattice_angstrom": [[9.567, 5.524, 0.0], [-9.567, 5.524, 0.0], [0.0, 0.0, 45.211]], "sites_fractional": [["Ga", 0.9991, 0.5032, 0.6166], ["Ga", 0.166, 0.8346, 0.6224], ["Ga", 0.9932, 0.9964, 0.621], ["Ga", 0.1714, 0.3314, 0.6176], ["Ga", 0.3333, 0.6661, 0.6214], ["Ga", 0.3324, 0.1715, 0.6216], ["Ga", 0.499, 0.5033, 0.6211], ["Ga", 0.6649, 0.8362, 0.6209], ["Ga", 0.499, 0.0021, 0.6132], ["Ga", 0.6686, 0.3416, 0.6223], ["Ga", 0.8339, 0.6683, 0.618], ["Ga", 0.8356, 0.1715, 0.6199], ["N", 0.1691, 0.6707, 0.6063], ["N", 0.3331, 0.0044, 0.6069], ["N", 0.1617, 0.1588, 0.606], ["N", 0.3349, 0.5032, 0.6049], ["N", 0.4986, 0.8345, 0.6064], ["N", 0.5027, 0.337, 0.6068], ["N", 0.6661, 0.6703, 0.607], ["N", 0.8305, 0.0025, 0.6064], ["N", 0.6663, 0.1725, 0.6074], ["N", 0.8305, 0.4995, 0.6046], ["N", 1.0, 0.8354, 0.6059], ["N", 0.0032, 0.3356, 0.6059], ["Ga", 0.168, 0.6681, 0.5632], ["Ga", 0.3311, 0.0006, 0.5628], ["Ga", 0.1658, 0.1648, 0.5629], ["Ga", 0.3341, 0.5008, 0.5626], ["Ga", 0.4997, 0.8314, 0.5624], ["Ga", 0.5007, 0.3341, 0.5637], ["Ga", 0.666, 0.6665, 0.5633], ["Ga", 0.8334, 0.0, 0.5632], ["Ga", 0.6683, 0.1696, 0.5626], ["Ga", 0.8322, 0.4996, 0.5621], ["Ga", 0.0005, 0.8341, 0.5631], ["Ga", 0.001, 0.3336, 0.5626], ["N", 0.0, 0.5, 0.549], ["N", 0.1667, 0.8333, 0.549], ["N", 0.0, 0.0, 0.549], ["N", 0.1667, 0.3333, 0.549], ["N", 0.3333, 0.6667, 0.549], ["N", 0.3333, 0.1667, 0.549], ["N", 0.5, 0.5, 0.549], ["N", 0.6667, 0.8333, 0.549], ["N", 0.5, 0.0, 0.549], ["N", 0.6667, 0.3333, 0.549], ["N", 0.8333, 0.6667, 0.549], ["N", 0.8333, 0.1667, 0.549], ["Ga", 0.0, 0.5, 0.5057], ["Ga", 0.1667, 0.8333, 0.5057], ["Ga", 0.0, 0.0, 0.5057], ["Ga", 0.1667, 0.3333, 0.5057], ["Ga", 0.3333, 0.6667, 0.5057], ["Ga", 0.3333, 0.1667, 0.5057], ["Ga", 0.5, 0.5, 0.5057], ["Ga", 0.6667, 0.8333, 0.5057], ["Ga", 0.5, 0.0, 0.5057], ["Ga", 0.6667, 0.3333, 0.5057], ["Ga", 0.8333, 0.6667, 0.5057], ["Ga", 0.8333, 0.1667, 0.5057], ["N", 0.1667, 0.6667, 0.4915], ["N", 0.3333, 1.0, 0.4915], ["N", 0.1667, 0.1667, 0.4915], ["N", 0.3333, 0.5, 0.4915], ["N", 0.5, 0.8333, 0.4915], ["N", 0.5, 0.3333, 0.4915], ["N", 0.6667, 0.6667, 0.4915], ["N", 0.8333, 1.0, 0.4915], ["N", 0.6667, 0.1667, 0.4915], ["N", 0.8333, 0.5, 0.4915], ["N", 0.0, 0.8333, 0.4915], ["N", 1.0, 0.3333, 0.4915], ["Ga", 0.1667, 0.6667, 0.4483], ["Ga", 0.3333, 1.0, 0.4483], ["Ga", 0.1667, 0.1667, 0.4483], ["Ga", 0.3333, 0.5, 0.4483], ["Ga", 0.5, 0.8333, 0.4483], ["Ga", 0.5, 0.3333, 0.4483], ["Ga", 0.6667, 0.6667, 0.4483], ["Ga", 0.8333, 1.0, 0.4483], ["Ga", 0.6667, 0.1667, 0.4483], ["Ga", 0.8333, 0.5, 0.4483], ["Ga", 0.0, 0.8333, 0.4483], ["Ga", 1.0, 0.3333, 0.4483], ["N", 0.0, 0.5, 0.4341], ["N", 0.1667, 0.8333, 0.4341], ["N", 0.0, 0.0, 0.4341], ["N", 0.1667, 0.3333, 0.4341], ["N", 0.3333, 0.6667, 0.4341], ["N", 0.3333, 0.1667, 0.4341], ["N", 0.5, 0.5, 0.4341], ["N", 0.6667, 0.8333, 0.4341], ["N", 0.5, 0.0, 0.4341], ["N", 0.6667, 0.3333, 0.4341], ["N", 0.8333, 0.6667, 0.4341], ["N", 0.8333, 0.1667, 0.4341], ["Ga", 0.0, 0.5, 0.3908], ["Ga", 0.1667, 0.8333, 0.3908], ["Ga", 0.0, 0.0, 0.3908], ["Ga", 0.1667, 0.3333, 0.3908], ["Ga", 0.3333, 0.6667, 0.3908], ["Ga", 0.3333, 0.1667, 0.3908], ["Ga", 0.5, 0.5, 0.3908], ["Ga", 0.6667, 0.8333, 0.3908], ["Ga", 0.5, 0.0, 0.3908], ["Ga", 0.6667, 0.3333, 0.3908], ["Ga", 0.8333, 0.6667, 0.3908], ["Ga", 0.8333, 0.1667, 0.3908], ["N", 0.1667, 0.6667, 0.3767], ["N", 0.3333, 1.0, 0.3767], ["N", 0.1667, 0.1667, 0.3767], ["N", 0.3333, 0.5, 0.3767], ["N", 0.5, 0.8333, 0.3767], ["N", 0.5, 0.3333, 0.3767], ["N", 0.6667, 0.6667, 0.3767], ["N", 0.8333, 1.0, 0.3767], ["N", 0.6667, 0.1667, 0.3767], ["N", 0.8333, 0.5, 0.3767], ["N", 0.0, 0.8333, 0.3767], ["N", 1.0, 0.3333, 0.3767], ["H", 0.3333, 1.0, 0.3541], ["H", 0.1667, 0.1667, 0.3541], ["H", 0.3333, 0.5, 0.3541], ["H", 0.5, 0.8333, 0.3541], ["H", 0.6667, 0.6667, 0.3541], ["H", 0.6667, 0.1667, 0.3541], ["H", 0.8333, 0.5, 0.3541], ["H", 0.0, 0.8333, 0.3541], ["H", 1.0, 0.3333, 0.3541], ["Ga", 0.0095, 0.51, 0.0008], ["Ga", 0.1677, 0.841, 0.9998], ["Ga", 0.0036, 0.005, 0.0003], ["Ga", 0.1613, 0.3289, 0.9987], ["Ga", 0.3388, 0.6703, 0.0079], ["Ga", 0.3392, 0.1767, 0.9972], ["Ga", 0.4989, 0.5047, 0.0013], ["Ga", 0.6724, 0.8404, 0.0011], ["Ga", 0.498, 0.0007, 0.0021], ["Ga", 0.6665, 0.3348, 0.9993], ["Ga", 0.8316, 0.6704, 0.9991], ["Ga", 0.831, 0.1681, 0.9988], ["N", 0.1735, 0.6767, 0.0146], ["N", 0.3321, 0.0065, 0.0139], ["N", 0.1703, 0.1688, 0.0139], ["N", 0.3256, 0.4965, 0.015], ["N", 0.5057, 0.8354, 0.0161], ["N", 0.5031, 0.3399, 0.0139], ["N", 0.6666, 0.6703, 0.0147], ["N", 0.8393, 0.0084, 0.0149], ["N", 0.6647, 0.1675, 0.0145], ["N", 0.8377, 0.5053, 0.0126], ["N", 0.9997, 0.8349, 0.0143], ["N", 0.999, 0.3379, 0.0133], ["Ga", 0.1659, 0.6681, 0.0585], ["Ga", 0.3326, 0.0015, 0.0571], ["Ga", 0.1676, 0.1665, 0.057], ["Ga", 0.3319, 0.4972, 0.0584], ["Ga", 0.5027, 0.8351, 0.0591], ["Ga", 0.5001, 0.3332, 0.0571], ["Ga", 0.6671, 0.6672, 0.0576], ["Ga", 0.835, 0.0019, 0.0576], ["Ga", 0.6672, 0.1673, 0.0574], ["Ga", 0.8333, 0.5008, 0.0568], ["Ga", 0.9995, 0.8335, 0.0573], ["Ga", 0.9998, 0.3332, 0.0568], ["N", 0.0, 0.5, 0.0716], ["N", 0.1667, 0.8333, 0.0716], ["N", 0.0, 0.0, 0.0716], ["N", 0.1667, 0.3333, 0.0716], ["N", 0.3333, 0.6667, 0.0716], ["N", 0.3333, 0.1667, 0.0716], ["N", 0.5, 0.5, 0.0716], ["N", 0.6667, 0.8333, 0.0716], ["N", 0.5, 0.0, 0.0716], ["N", 0.6667, 0.3333, 0.0716], ["N", 0.8333, 0.6667, 0.0716], ["N", 0.8333, 0.1667, 0.0716], ["Ga", 0.0, 0.5, 0.1149], ["Ga", 0.1667, 0.8333, 0.1149], ["Ga", 0.0, 0.0, 0.1149], ["Ga", 0.1667, 0.3333, 0.1149], ["Ga", 0.3333, 0.6667, 0.1149], ["Ga", 0.3333, 0.1667, 0.1149], ["Ga", 0.5, 0.5, 0.1149], ["Ga", 0.6667, 0.8333, 0.1149], ["Ga", 0.5, 0.0, 0.1149], ["Ga", 0.6667, 0.3333, 0.1149], ["Ga", 0.8333, 0.6667, 0.1149], ["Ga", 0.8333, 0.1667, 0.1149], ["N", 0.1667, 0.6667, 0.1291], ["N", 0.3333, 1.0, 0.1291], ["N", 0.1667, 0.1667, 0.1291], ["N", 0.3333, 0.5, 0.1291], ["N", 0.5, 0.8333, 0.1291], ["N", 0.5, 0.3333, 0.1291], ["N", 0.6667, 0.6667, 0.1291], ["N", 0.8333, 1.0, 0.1291], ["N", 0.6667, 0.1667, 0.1291], ["N", 0.8333, 0.5, 0.1291], ["N", 0.0, 0.8333, 0.1291], ["N", 1.0, 0.3333, 0.1291], ["Ga", 0.1667, 0.6667, 0.1723], ["Ga", 0.3333, 1.0, 0.1723], ["Ga", 0.1667, 0.1667, 0.1723], ["Ga", 0.3333, 0.5, 0.1723], ["Ga", 0.5, 0.8333, 0.1723], ["Ga", 0.5, 0.3333, 0.1723], ["Ga", 0.6667, 0.6667, 0.1723], ["Ga", 0.8333, 1.0, 0.1723], ["Ga", 0.6667, 0.1667, 0.1723], ["Ga", 0.8333, 0.5, 0.1723], ["Ga", 0.0, 0.8333, 0.1723], ["Ga", 1.0, 0.3333, 0.1723], ["N", 0.0, 0.5, 0.1865], ["N", 0.1667, 0.8333, 0.1865], ["N", 0.0, 0.0, 0.1865], ["N", 0.1667, 0.3333, 0.1865], ["N", 0.3333, 0.6667, 0.1865], ["N", 0.3333, 0.1667, 0.1865], ["N", 0.5, 0.5, 0.1865], ["N", 0.6667, 0.8333, 0.1865], ["N", 0.5, 0.0, 0.1865], ["N", 0.6667, 0.3333, 0.1865], ["N", 0.8333, 0.6667, 0.1865], ["N", 0.8333, 0.1667, 0.1865], ["Ga", 0.0, 0.5, 0.2298], ["Ga", 0.1667, 0.8333, 0.2298], ["Ga", 0.0, 0.0, 0.2298], ["Ga", 0.1667, 0.3333, 0.2298], ["Ga", 0.3333, 0.6667, 0.2298], ["Ga", 0.3333, 0.1667, 0.2298], ["Ga", 0.5, 0.5, 0.2298], ["Ga", 0.6667, 0.8333, 0.2298], ["Ga", 0.5, 0.0, 0.2298], ["Ga", 0.6667, 0.3333, 0.2298], ["Ga", 0.8333, 0.6667, 0.2298], ["Ga", 0.8333, 0.1667, 0.2298], ["N", 0.1667, 0.6667, 0.2439], ["N", 0.3333, 1.0, 0.2439], ["N", 0.1667, 0.1667, 0.2439], ["N", 0.3333, 0.5, 0.2439], ["N", 0.5, 0.8333, 0.2439], ["N", 0.5, 0.3333, 0.2439], ["N", 0.6667, 0.6667, 0.2439], ["N", 0.8333, 1.0, 0.2439], ["N", 0.6667, 0.1667, 0.2439], ["N", 0.8333, 0.5, 0.2439], ["N", 0.0, 0.8333, 0.2439], ["N", 1.0, 0.3333, 0.2439], ["H", 0.3333, 1.0, 0.2665], ["H", 0.1667, 0.1667, 0.2665], ["H", 0.3333, 0.5, 0.2665], ["H", 0.5, 0.8333, 0.2665], ["H", 0.6667, 0.6667, 0.2665], ["H", 0.6667, 0.1667, 0.2665], ["H", 0.8333, 0.5, 0.2665], ["H", 0.0, 0.8333, 0.2665], ["H", 1.0, 0.3333, 0.2665], ["Lu", 0.271, 0.2341, 0.7972], ["O", 0.4498, 0.6541, 0.8128], ["Si", 0.8869, 0.5712, 0.8898], ["Si", 0.6053, 0.7446, 0.8002], ["O", 0.7988, 0.0643, 0.8663], ["O", 0.9375, 0.9529, 0.6617], ["Lu", 0.4461, 0.6651, 0.7022], ["Lu", 0.7875, 0.2499, 0.859], ["Lu", 0.7733, 0.7256, 0.7496], ["O", 0.1409, 0.0244, 0.7781], ["O", 0.9925, 0.9739, 0.9586], ["O", 0.7997, 0.1953, 0.7756], ["O", 0.3326, 0.6555, 0.6615], ["O", 0.6556, 0.8458, 0.6618], ["O", 0.2719, 0.8226, 0.7581], ["O", 0.7175, 0.8778, 0.9615], ["Si", 0.006, 0.8515, 0.8615], ["O", 0.0304, 0.4376, 0.7665], ["O", 0.7094, 0.1854, 0.7121], ["O", 0.4683, 0.5367, 0.9638], ["O", 0.5766, 0.3287, 0.746], ["O", 0.4996, 0.8616, 0.724], ["O", 0.812, 0.032, 0.7041], ["O", 0.8172, 0.6972, 0.9589], ["O", 0.5997, 0.1762, 0.8338], ["O", 0.6162, 0.7849, 0.7658], ["Si", 0.4375, 0.0919, 0.848], ["O", 0.1014, 0.1267, 0.7273], ["Lu", 0.8556, 0.3595, 0.936], ["O", 0.9868, 0.3092, 0.7064], ["O", 0.5681, 0.5688, 0.732], ["Si", 0.3481, 0.3533, 0.6762], ["O", 0.4087, 0.9375, 0.857], ["Si", 0.9591, 0.2979, 0.788], ["O", 0.0129, 0.6849, 0.7827], ["Si", 0.1284, 0.691, 0.9391], ["Lu", 0.5317, 0.2657, 0.9224], ["O", 0.1969, 0.3281, 0.6573], ["Lu", 0.1471, 0.3338, 0.7389], ["O", 0.1912, 0.2257, 0.9055], ["Si", 0.7725, 0.925, 0.8491], ["O", 0.1947, 0.5901, 0.8223], ["O", 0.4316, 0.2026, 0.8723], ["Lu", 0.1926, 0.8808, 0.797], ["O", 0.3511, 0.195, 0.9572], ["Lu", 0.625, 0.2446, 0.7868], ["O", 0.2576, 0.4737, 0.9244], ["O", 0.0544, 0.5456, 0.9593], ["O", 0.5463, 0.9365, 0.9124], ["Lu", 0.1456, 0.4799, 0.6795], ["O", 0.286, 0.7585, 0.9238], ["O", 0.9782, 0.4994, 0.6577], ["Lu", 0.7654, 0.0475, 0.9191], ["Lu", 0.6649, 0.6454, 0.8926], ["Lu", 0.0795, 0.6291, 0.7442], ["O", 0.7048, 0.8989, 0.8155], ["Lu", 0.9894, 0.5621, 0.8211], ["O", 0.3458, 0.5633, 0.8658], ["Si", 0.8359, 0.8449, 0.9481], ["O", 0.9842, 0.283, 0.9122], ["O", 0.4769, 0.4382, 0.9111], ["O", 0.0172, 0.8478, 0.735], ["O", 0.5009, 0.3537, 0.8033], ["O", 0.2713, 0.38, 0.828], ["Lu", 0.3589, 0.3533, 0.8706], ["Si", 0.7954, 0.9071, 0.6819], ["Si", 0.0391, 0.9968, 0.7495], ["O", 0.3434, 0.3569, 0.7581], ["O", 0.072, 0.7942, 0.837], ["Si", 0.4171, 0.9229, 0.9318], ["O", 0.8776, 0.9472, 0.759], ["Si", 0.4126, 0.9302, 0.7398], ["O", 0.8502, 0.6498, 0.6583], ["O", 0.9157, 0.9174, 0.8466], ["O", 0.3536, 0.2135, 0.6608], ["Si", 0.8536, 0.5171, 0.6738], ["O", 0.5263, 0.037, 0.7649], ["O", 0.8751, 0.6978, 0.874], ["O", 0.1189, 0.271, 0.9604], ["O", 0.5846, 0.5062, 0.8522], ["O", 0.8186, 0.8629, 0.9132], ["O", 0.431, 0.3256, 0.7057], ["O", 0.1424, 0.8229, 0.9581], ["O", 0.6775, 0.6424, 0.8004], ["Si", 0.4222, 0.5314, 0.9306], ["O", 0.6416, 0.7944, 0.8655], ["Si", 0.63, 0.49, 0.8187], ["O", 0.6725, 0.3328, 0.9591], ["Lu", 0.5339, 0.2088, 0.7013], ["O", 0.7846, 0.7885, 0.704], ["O", 0.7445, 0.4874, 0.9079], ["Si", 0.3052, 0.5437, 0.8309], ["O", 0.8122, 0.1736, 0.9588], ["O", 0.9169, 0.5828, 0.7064], ["O", 0.067, 0.2395, 0.7832], ["O", 0.7579, 0.4608, 0.8118], ["O", 0.9322, 0.3345, 0.8211], ["Lu", 0.7036, 0.0012, 0.7507], ["Lu", 0.0052, 0.8211, 0.6882], ["O", 0.5101, 0.6798, 0.9147], ["Si", 0.4823, 0.4027, 0.7381], ["O", 0.3772, 0.0358, 0.9207], ["Lu", 0.1819, 0.0417, 0.9284], ["O", 0.8299, 0.1854, 0.6593], ["O", 0.3331, 0.0817, 0.8202], ["O", 0.7034, 0.3754, 0.6649], ["O", 0.91, 0.4773, 0.8662], ["O", 0.4792, 0.4967, 0.6612], ["O", 0.3815, 0.018, 0.7158], ["O", 0.1057, 0.9395, 0.8876], ["O", 0.2247, 0.5952, 0.719], ["O", 0.0214, 0.6368, 0.9115], ["Lu", 0.443, 0.78, 0.8788], ["O", 0.7109, 0.2217, 0.9042], ["Si", 0.837, 0.189, 0.6946], ["Si", 0.1316, 0.3096, 0.9257], ["O", 0.2975, 0.4328, 0.702], ["O", 0.4535, 0.9276, 0.9656], ["O", 0.1652, 0.8531, 0.6613]]}, "structure_after_r2scan": {"lattice_angstrom": [[9.567, 5.524, 0.0], [-9.567, 5.524, 0.0], [0.0, 0.0, 45.211]], "sites_fractional": [["Ga", 0.9981, 0.4999, 0.6171], ["Ga", 0.165, 0.8312, 0.6224], ["Ga", 0.9917, 0.993, 0.6213], ["Ga", 0.171, 0.328, 0.6179], ["Ga", 0.332, 0.6624, 0.6222], ["Ga", 0.3317, 0.1677, 0.6215], ["Ga", 0.4978, 0.4997, 0.6216], ["Ga", 0.6639, 0.8329, 0.6211], ["Ga", 0.4986, 0.9991, 0.6137], ["Ga", 0.6669, 0.3378, 0.6224], ["Ga", 0.833, 0.6647, 0.6184], ["Ga", 0.8346, 0.168, 0.6203], ["N", 0.1681, 0.6671, 0.6064], ["N", 0.3324, 0.001, 0.6068], ["N", 0.1607, 0.1553, 0.6059], ["N", 0.3344, 0.5002, 0.6051], ["N", 0.4975, 0.8312, 0.6066], ["N", 0.5018, 0.3343, 0.6067], ["N", 0.6652, 0.6669, 0.6071], ["N", 0.8296, 0.9994, 0.6064], ["N", 0.6659, 0.1697, 0.6072], ["N", 0.8297, 0.4963, 0.6047], ["N", 0.9986, 0.8323, 0.606], ["N", 0.0024, 0.3324, 0.6061], ["Ga", 0.1679, 0.6676, 0.5635], ["Ga", 0.3311, 0.0003, 0.563], ["Ga", 0.1655, 0.1643, 0.5631], ["Ga", 0.3341, 0.5005, 0.563], ["Ga", 0.4994, 0.8309, 0.5627], ["Ga", 0.5007, 0.3341, 0.5638], ["Ga", 0.6658, 0.666, 0.5636], ["Ga", 0.8334, 0.9997, 0.5634], ["Ga", 0.6681, 0.1693, 0.5629], ["Ga", 0.8322, 0.4993, 0.5623], ["Ga", 0.0002, 0.8338, 0.5633], ["Ga", 0.0009, 0.3333, 0.5629], ["N", 0.0, 0.5, 0.549], ["N", 0.1667, 0.8333, 0.549], ["N", 0.0, 0.0, 0.549], ["N", 0.1667, 0.3333, 0.549], ["N", 0.3333, 0.6667, 0.549], ["N", 0.3333, 0.1667, 0.549], ["N", 0.5, 0.5, 0.549], ["N", 0.6667, 0.8333, 0.549], ["N", 0.5, 0.0, 0.549], ["N", 0.6667, 0.3333, 0.549], ["N", 0.8333, 0.6667, 0.549], ["N", 0.8333, 0.1667, 0.549], ["Ga", 0.0, 0.5, 0.5057], ["Ga", 0.1667, 0.8333, 0.5057], ["Ga", 0.0, 0.0, 0.5057], ["Ga", 0.1667, 0.3333, 0.5057], ["Ga", 0.3333, 0.6667, 0.5057], ["Ga", 0.3333, 0.1667, 0.5057], ["Ga", 0.5, 0.5, 0.5057], ["Ga", 0.6667, 0.8333, 0.5057], ["Ga", 0.5, 0.0, 0.5057], ["Ga", 0.6667, 0.3333, 0.5057], ["Ga", 0.8333, 0.6667, 0.5057], ["Ga", 0.8333, 0.1667, 0.5057], ["N", 0.1667, 0.6667, 0.4915], ["N", 0.3333, 1.0, 0.4915], ["N", 0.1667, 0.1667, 0.4915], ["N", 0.3333, 0.5, 0.4915], ["N", 0.5, 0.8333, 0.4915], ["N", 0.5, 0.3333, 0.4915], ["N", 0.6667, 0.6667, 0.4915], ["N", 0.8333, 1.0, 0.4915], ["N", 0.6667, 0.1667, 0.4915], ["N", 0.8333, 0.5, 0.4915], ["N", 0.0, 0.8333, 0.4915], ["N", 1.0, 0.3333, 0.4915], ["Ga", 0.1667, 0.6667, 0.4483], ["Ga", 0.3333, 1.0, 0.4483], ["Ga", 0.1667, 0.1667, 0.4483], ["Ga", 0.3333, 0.5, 0.4483], ["Ga", 0.5, 0.8333, 0.4483], ["Ga", 0.5, 0.3333, 0.4483], ["Ga", 0.6667, 0.6667, 0.4483], ["Ga", 0.8333, 1.0, 0.4483], ["Ga", 0.6667, 0.1667, 0.4483], ["Ga", 0.8333, 0.5, 0.4483], ["Ga", 0.0, 0.8333, 0.4483], ["Ga", 1.0, 0.3333, 0.4483], ["N", 0.0, 0.5, 0.4341], ["N", 0.1667, 0.8333, 0.4341], ["N", 0.0, 0.0, 0.4341], ["N", 0.1667, 0.3333, 0.4341], ["N", 0.3333, 0.6667, 0.4341], ["N", 0.3333, 0.1667, 0.4341], ["N", 0.5, 0.5, 0.4341], ["N", 0.6667, 0.8333, 0.4341], ["N", 0.5, 0.0, 0.4341], ["N", 0.6667, 0.3333, 0.4341], ["N", 0.8333, 0.6667, 0.4341], ["N", 0.8333, 0.1667, 0.4341], ["Ga", 0.0, 0.5, 0.3908], ["Ga", 0.1667, 0.8333, 0.3908], ["Ga", 0.0, 0.0, 0.3908], ["Ga", 0.1667, 0.3333, 0.3908], ["Ga", 0.3333, 0.6667, 0.3908], ["Ga", 0.3333, 0.1667, 0.3908], ["Ga", 0.5, 0.5, 0.3908], ["Ga", 0.6667, 0.8333, 0.3908], ["Ga", 0.5, 0.0, 0.3908], ["Ga", 0.6667, 0.3333, 0.3908], ["Ga", 0.8333, 0.6667, 0.3908], ["Ga", 0.8333, 0.1667, 0.3908], ["N", 0.1667, 0.6667, 0.3767], ["N", 0.3333, 1.0, 0.3767], ["N", 0.1667, 0.1667, 0.3767], ["N", 0.3333, 0.5, 0.3767], ["N", 0.5, 0.8333, 0.3767], ["N", 0.5, 0.3333, 0.3767], ["N", 0.6667, 0.6667, 0.3767], ["N", 0.8333, 1.0, 0.3767], ["N", 0.6667, 0.1667, 0.3767], ["N", 0.8333, 0.5, 0.3767], ["N", 0.0, 0.8333, 0.3767], ["N", 1.0, 0.3333, 0.3767], ["H", 0.3333, 1.0, 0.3541], ["H", 0.1667, 0.1667, 0.3541], ["H", 0.3333, 0.5, 0.3541], ["H", 0.5, 0.8333, 0.3541], ["H", 0.6667, 0.6667, 0.3541], ["H", 0.6667, 0.1667, 0.3541], ["H", 0.8333, 0.5, 0.3541], ["H", 0.0, 0.8333, 0.3541], ["H", 1.0, 0.3333, 0.3541], ["Ga", 0.0092, 0.5065, 0.0012], ["Ga", 0.1669, 0.8368, 0.9994], ["Ga", 0.0042, 0.0033, 0.9999], ["Ga", 0.1614, 0.3269, 0.9988], ["Ga", 0.3407, 0.6722, 0.0062], ["Ga", 0.3386, 0.1739, 0.997], ["Ga", 0.4981, 0.5022, 0.0014], ["Ga", 0.6737, 0.8377, 0.0012], ["Ga", 0.4963, 0.9949, 0.0017], ["Ga", 0.6656, 0.3314, 0.9991], ["Ga", 0.8318, 0.6671, 0.9995], ["Ga", 0.8301, 0.1644, 0.9988], ["N", 0.1735, 0.6744, 0.0147], ["N", 0.3316, 0.0031, 0.0136], ["N", 0.1704, 0.1668, 0.0141], ["N", 0.3254, 0.4968, 0.0148], ["N", 0.5084, 0.8338, 0.0166], ["N", 0.5028, 0.3375, 0.0139], ["N", 0.6666, 0.6672, 0.0149], ["N", 0.8403, 0.0059, 0.0149], ["N", 0.6626, 0.1633, 0.0143], ["N", 0.8374, 0.5021, 0.0128], ["N", 0.0001, 0.833, 0.0142], ["N", 0.9981, 0.3345, 0.0136], ["Ga", 0.1666, 0.6682, 0.0582], ["Ga", 0.3325, 0.0011, 0.0568], ["Ga", 0.1675, 0.1662, 0.0568], ["Ga", 0.3316, 0.4978, 0.058], ["Ga", 0.5026, 0.8346, 0.059], ["Ga", 0.5, 0.3329, 0.0569], ["Ga", 0.667, 0.6669, 0.0575], ["Ga", 0.8351, 0.0017, 0.0574], ["Ga", 0.6666, 0.1665, 0.0571], ["Ga", 0.8332, 0.5003, 0.0567], ["Ga", 0.9997, 0.8335, 0.0571], ["Ga", 0.9996, 0.3327, 0.0568], ["N", 0.0, 0.5, 0.0716], ["N", 0.1667, 0.8333, 0.0716], ["N", 0.0, 0.0, 0.0716], ["N", 0.1667, 0.3333, 0.0716], ["N", 0.3333, 0.6667, 0.0716], ["N", 0.3333, 0.1667, 0.0716], ["N", 0.5, 0.5, 0.0716], ["N", 0.6667, 0.8333, 0.0716], ["N", 0.5, 0.0, 0.0716], ["N", 0.6667, 0.3333, 0.0716], ["N", 0.8333, 0.6667, 0.0716], ["N", 0.8333, 0.1667, 0.0716], ["Ga", 0.0, 0.5, 0.1149], ["Ga", 0.1667, 0.8333, 0.1149], ["Ga", 0.0, 0.0, 0.1149], ["Ga", 0.1667, 0.3333, 0.1149], ["Ga", 0.3333, 0.6667, 0.1149], ["Ga", 0.3333, 0.1667, 0.1149], ["Ga", 0.5, 0.5, 0.1149], ["Ga", 0.6667, 0.8333, 0.1149], ["Ga", 0.5, 0.0, 0.1149], ["Ga", 0.6667, 0.3333, 0.1149], ["Ga", 0.8333, 0.6667, 0.1149], ["Ga", 0.8333, 0.1667, 0.1149], ["N", 0.1667, 0.6667, 0.1291], ["N", 0.3333, 1.0, 0.1291], ["N", 0.1667, 0.1667, 0.1291], ["N", 0.3333, 0.5, 0.1291], ["N", 0.5, 0.8333, 0.1291], ["N", 0.5, 0.3333, 0.1291], ["N", 0.6667, 0.6667, 0.1291], ["N", 0.8333, 1.0, 0.1291], ["N", 0.6667, 0.1667, 0.1291], ["N", 0.8333, 0.5, 0.1291], ["N", 0.0, 0.8333, 0.1291], ["N", 1.0, 0.3333, 0.1291], ["Ga", 0.1667, 0.6667, 0.1723], ["Ga", 0.3333, 1.0, 0.1723], ["Ga", 0.1667, 0.1667, 0.1723], ["Ga", 0.3333, 0.5, 0.1723], ["Ga", 0.5, 0.8333, 0.1723], ["Ga", 0.5, 0.3333, 0.1723], ["Ga", 0.6667, 0.6667, 0.1723], ["Ga", 0.8333, 1.0, 0.1723], ["Ga", 0.6667, 0.1667, 0.1723], ["Ga", 0.8333, 0.5, 0.1723], ["Ga", 0.0, 0.8333, 0.1723], ["Ga", 1.0, 0.3333, 0.1723], ["N", 0.0, 0.5, 0.1865], ["N", 0.1667, 0.8333, 0.1865], ["N", 0.0, 0.0, 0.1865], ["N", 0.1667, 0.3333, 0.1865], ["N", 0.3333, 0.6667, 0.1865], ["N", 0.3333, 0.1667, 0.1865], ["N", 0.5, 0.5, 0.1865], ["N", 0.6667, 0.8333, 0.1865], ["N", 0.5, 0.0, 0.1865], ["N", 0.6667, 0.3333, 0.1865], ["N", 0.8333, 0.6667, 0.1865], ["N", 0.8333, 0.1667, 0.1865], ["Ga", 0.0, 0.5, 0.2298], ["Ga", 0.1667, 0.8333, 0.2298], ["Ga", 0.0, 0.0, 0.2298], ["Ga", 0.1667, 0.3333, 0.2298], ["Ga", 0.3333, 0.6667, 0.2298], ["Ga", 0.3333, 0.1667, 0.2298], ["Ga", 0.5, 0.5, 0.2298], ["Ga", 0.6667, 0.8333, 0.2298], ["Ga", 0.5, 0.0, 0.2298], ["Ga", 0.6667, 0.3333, 0.2298], ["Ga", 0.8333, 0.6667, 0.2298], ["Ga", 0.8333, 0.1667, 0.2298], ["N", 0.1667, 0.6667, 0.2439], ["N", 0.3333, 1.0, 0.2439], ["N", 0.1667, 0.1667, 0.2439], ["N", 0.3333, 0.5, 0.2439], ["N", 0.5, 0.8333, 0.2439], ["N", 0.5, 0.3333, 0.2439], ["N", 0.6667, 0.6667, 0.2439], ["N", 0.8333, 1.0, 0.2439], ["N", 0.6667, 0.1667, 0.2439], ["N", 0.8333, 0.5, 0.2439], ["N", 0.0, 0.8333, 0.2439], ["N", 1.0, 0.3333, 0.2439], ["H", 0.3333, 1.0, 0.2665], ["H", 0.1667, 0.1667, 0.2665], ["H", 0.3333, 0.5, 0.2665], ["H", 0.5, 0.8333, 0.2665], ["H", 0.6667, 0.6667, 0.2665], ["H", 0.6667, 0.1667, 0.2665], ["H", 0.8333, 0.5, 0.2665], ["H", 0.0, 0.8333, 0.2665], ["H", 1.0, 0.3333, 0.2665], ["Lu", 0.2672, 0.2212, 0.7973], ["O", 0.4455, 0.6416, 0.8133], ["Si", 0.8825, 0.5558, 0.8895], ["Si", 0.6012, 0.7275, 0.8006], ["O", 0.7929, 0.049, 0.8662], ["O", 0.9341, 0.9443, 0.6618], ["Lu", 0.4457, 0.6514, 0.7029], ["Lu", 0.7791, 0.2341, 0.8587], ["Lu", 0.7753, 0.712, 0.7504], ["O", 0.1373, 0.0138, 0.7778], ["O", 0.9921, 0.9659, 0.9585], ["O", 0.7931, 0.1766, 0.776], ["O", 0.3307, 0.6469, 0.662], ["O", 0.6528, 0.8372, 0.6618], ["O", 0.2636, 0.8057, 0.7576], ["O", 0.7182, 0.8698, 0.9618], ["Si", 0.0034, 0.8361, 0.8615], ["O", 0.0193, 0.4227, 0.7673], ["O", 0.707, 0.1758, 0.7124], ["O", 0.463, 0.5246, 0.9638], ["O", 0.5682, 0.3089, 0.7466], ["O", 0.4947, 0.8452, 0.7246], ["O", 0.8078, 0.0204, 0.7044], ["O", 0.8167, 0.6886, 0.9593], ["O", 0.5888, 0.1566, 0.8342], ["O", 0.6132, 0.767, 0.7661], ["Si", 0.4277, 0.0743, 0.8488], ["O", 0.0984, 0.1198, 0.7274], ["Lu", 0.8541, 0.3497, 0.9355], ["O", 0.9839, 0.2976, 0.7063], ["O", 0.5708, 0.5537, 0.7327], ["Si", 0.3469, 0.3429, 0.6766], ["O", 0.4019, 0.9231, 0.8592], ["Si", 0.952, 0.2811, 0.7883], ["O", 0.9987, 0.6705, 0.7819], ["Si", 0.1233, 0.6775, 0.9392], ["Lu", 0.5299, 0.253, 0.9222], ["O", 0.1957, 0.3196, 0.6574], ["Lu", 0.1459, 0.3282, 0.7397], ["O", 0.186, 0.2103, 0.9065], ["Si", 0.7701, 0.9103, 0.8491], ["O", 0.1886, 0.5738, 0.8218], ["O", 0.4233, 0.1855, 0.8733], ["Lu", 0.1831, 0.8657, 0.7964], ["O", 0.3486, 0.1855, 0.9571], ["Lu", 0.6169, 0.2243, 0.7874], ["O", 0.2528, 0.4591, 0.9245], ["O", 0.0547, 0.5353, 0.9601], ["O", 0.544, 0.9196, 0.9146], ["Lu", 0.1431, 0.4694, 0.68], ["O", 0.2796, 0.7428, 0.9238], ["O", 0.9751, 0.4902, 0.658], ["Lu", 0.7652, 0.037, 0.9191], ["Lu", 0.6611, 0.6297, 0.8928], ["Lu", 0.0699, 0.6127, 0.7441], ["O", 0.7027, 0.8827, 0.8155], ["Lu", 0.9826, 0.5449, 0.8201], ["O", 0.3405, 0.5502, 0.8661], ["Si", 0.8353, 0.8356, 0.948], ["O", 0.9789, 0.2666, 0.913], ["O", 0.4721, 0.4236, 0.9114], ["O", 0.0159, 0.8402, 0.7346], ["O", 0.4945, 0.3353, 0.8039], ["O", 0.2681, 0.367, 0.8283], ["Lu", 0.353, 0.3382, 0.8708], ["Si", 0.7916, 0.8963, 0.6822], ["Si", 0.0363, 0.9886, 0.7491], ["O", 0.3412, 0.3463, 0.7584], ["O", 0.065, 0.7756, 0.8366], ["Si", 0.4118, 0.904, 0.9328], ["O", 0.8745, 0.935, 0.7591], ["Si", 0.4068, 0.9135, 0.7401], ["O", 0.8486, 0.642, 0.6583], ["O", 0.9151, 0.9055, 0.8472], ["O", 0.352, 0.2041, 0.6607], ["Si", 0.8498, 0.508, 0.6738], ["O", 0.5185, 0.0175, 0.7655], ["O", 0.8728, 0.6853, 0.8748], ["O", 0.1132, 0.261, 0.9613], ["O", 0.5793, 0.4878, 0.8528], ["O", 0.817, 0.8513, 0.9133], ["O", 0.428, 0.3134, 0.7059], ["O", 0.1348, 0.8097, 0.9578], ["O", 0.6714, 0.6239, 0.8012], ["Si", 0.4177, 0.5175, 0.9305], ["O", 0.6404, 0.7791, 0.8656], ["Si", 0.6236, 0.4712, 0.8193], ["O", 0.6719, 0.3248, 0.9593], ["Lu", 0.5308, 0.1958, 0.702], ["O", 0.7803, 0.7771, 0.7039], ["O", 0.7397, 0.4721, 0.9076], ["Si", 0.3003, 0.5301, 0.8312], ["O", 0.8056, 0.1627, 0.9592], ["O", 0.9098, 0.5706, 0.7066], ["O", 0.0644, 0.2283, 0.7835], ["O", 0.7506, 0.4402, 0.8127], ["O", 0.9259, 0.3166, 0.8215], ["Lu", 0.6991, 0.9831, 0.7512], ["Lu", 0.0025, 0.8132, 0.6883], ["O", 0.5068, 0.6658, 0.9148], ["Si", 0.4792, 0.3881, 0.7385], ["O", 0.3779, 0.022, 0.9226], ["Lu", 0.1806, 0.0265, 0.928], ["O", 0.8231, 0.1723, 0.6596], ["O", 0.3219, 0.0626, 0.8213], ["O", 0.7001, 0.3668, 0.6648], ["O", 0.9061, 0.4635, 0.8658], ["O", 0.478, 0.488, 0.6616], ["O", 0.3792, 0.0032, 0.7157], ["O", 0.1064, 0.9231, 0.8873], ["O", 0.2185, 0.5766, 0.7201], ["O", 0.0132, 0.616, 0.9123], ["Lu", 0.4424, 0.7673, 0.8791], ["O", 0.7071, 0.2076, 0.9045], ["Si", 0.8334, 0.1775, 0.6949], ["Si", 0.1272, 0.2953, 0.9262], ["O", 0.2957, 0.4219, 0.7022], ["O", 0.4309, 0.8949, 0.9676], ["O", 0.1623, 0.8434, 0.6612]]}, "definitions": "The barrier for holes is the channel's valence edge less the insulator's, and that for electrons is the insulator's conduction edge less the channel's. By our own rule, the glass's valence edge passes over one filled level for every 20 anions, which in oxides usually puts it 0.2 to 0.7 eV under the highest, and with nitrogen can put it further. Its conduction edge passes over up to as many empty levels that are spread over fewer than ten atoms.", "run_times": ["r²SCAN and HSE06 on the channel's crystal (4 atoms): 11 s on 16 vCPUs (Intel Xeon).", "melt, quench and vibrations of the glass with PET-MAD, 6 runs (110 atoms): 1,744 to 3,877 s each on 4 vCPUs (AMD EPYC).", "r²SCAN relaxation of the glass in the DFT code, 6 runs (110 atoms): 116 to 485 s each on 16 vCPUs (AMD EPYC, Intel Xeon).", "levels of the glass in the DFT code, once with HSE06 and twice with dielectric-dependent PBE0, 6 runs (110 atoms): 393 to 853 s each on 16 vCPUs (AMD EPYC, Intel Xeon).", "melt and quench of the insulator on the channel with PET-MAD, 10 runs (287 atoms): 1,226 to 1,706 s each on 16 vCPUs (AMD EPYC).", "r²SCAN relaxation of the stack in the DFT code, 10 runs (377 atoms): 458 to 959 s each on 16 vCPUs (Intel Xeon)."]}